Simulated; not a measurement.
{"formula": "Li3MgNi3O8", "space_group": "P1", "property": "orbital make-up of the electronic states", "method": {"name": "r²SCAN+U (U = 2.4 eV on Ni), with Löwdin's projections of the states", "program": "our DFT code", "known_error": "In our tests on eleven compounds of Cr to Ni, VASP's U, which acts on other orbitals than our DFT code's, gave the d states 1 to 9 points more of the valence edge, in one made the lowest empty state another band's, and moved the d states' centre up by up to 0.4 eV and the anion's p down by up to 0.6 in the five where those were compared, while another choice of orbitals often changes a share by 10 to 60% of itself."}, "notes": ["Our DFT code projects the states on free atoms' orbitals, made orthogonal by Löwdin's method, and our own script averages over energy, so counts and shares are approximate.", "A shell's centre is the mean energy of the middle 80% of its filled states, over all its element's atoms, and its marks are the means around their 10% and 90% points. Its count includes its share of the bonds, so a formally empty shell has one too.", "What a shell has below the lowest energy that is counted, as in the 2s bands of N, O and F, is left out, so its count can be short.", "Energies are from the valence-band top, and states are counted down to −12 eV. A shell may have gaps between its marks, so its centre is a mean and needn't be a level. Weight in a distant band can pull a mark far out, and the centre too.", "The U lowers the filled states of the shell that it acts on and raises the empty ones, so these figures depend on its size.", "The shares of the highest filled and the lowest empty state are means over any states that are degenerate with them. Those within 0.3 eV can differ, since a flatter band nearby can outweigh that state.", "The rest of the states lies in shells that aren't named, such as most elements' outer s, or in no orbital, as between the atoms. Most metals' empty p shells aren't projected on, so their neighbours' counts and shares take in part of that weight.", "The remaining notes are on the crystal's structure and ground state.", "In our tests on oxides, the gap in r²SCAN with a U missed measured ones by 0.5 eV on average, and was about as often too wide as too narrow.", "r²SCAN+U can choose the wrong magnetic order, or give one to a crystal that really has none."], "caution": "The crystal's structure or ground state is in some doubt; see the notes after the results.", "structure": {"cell": {"a": 4.849, "b": 5.031, "c": 5.726, "alpha": 91.28, "beta": 90.82, "gamma": 107.38}, "sites": [["Li", "1a", 0, 0, 0], ["Li", "1a", 0.0139, 0.005, 0.4631], ["Li", "1a", 0.5249, 0.0128, 0.6885], ["Mg", "1a", 0.0167, 0.5107, 0.7216], ["Ni", "1a", 0.014, 0.5024, 0.2241], ["Ni", "1a", 0.5164, 0.5081, 0.4672], ["Ni", "1a", 0.5163, 0.5037, 0.9725], ["O", "1a", 0.2504, 0.7102, 0.9947], ["O", "1a", 0.2559, 0.7157, 0.4632], ["O", "1a", 0.2595, 0.2858, 0.236], ["O", "1a", 0.3099, 0.2907, 0.7068], ["O", "1a", 0.7436, 0.7459, 0.6999], ["O", "1a", 0.7513, 0.7097, 0.227], ["O", "1a", 0.7735, 0.297, 0.4551], ["O", "1a", 0.7803, 0.2948, 0.978]], "relaxed_in": "r²SCAN+U (U = 2.4 eV on Ni)", "starting_structure": "a calculated one from the Materials Project"}, "values": {"filled_shells": {"Ni 3d": {"electrons_per_atom": 8.0, "centre_eV": -3.96, "lower_mark_eV": -6.0, "upper_mark_eV": -1.6}, "O 2p": {"electrons_per_atom": 5.1, "centre_eV": -3.08, "lower_mark_eV": -5.8, "upper_mark_eV": -0.9}}, "shares_within_0.3_eV_of_the_valence_band_top_percent": {"O 2p": 72, "Ni 3d": 26, "the rest": 3}, "shares_within_0.3_eV_of_the_conduction_band_bottom_percent": {"O 2p": 48, "Ni 3d": 46, "the rest": 6}, "shares_of_the_highest_filled_state_percent": {"O 2p": 73, "Ni 3d": 25, "the rest": 2}, "shares_of_the_lowest_empty_state_percent": {"Ni 3d": 46, "O 2p": 45, "the rest": 9}, "other_spins_edge_below_the_valence_band_top_eV": 0.46, "other_spins_edge_above_the_conduction_band_bottom_eV": 0.31, "top_and_bottom_have_opposite_spins": false}, "ground_state": {"method": "r²SCAN+U", "program": "our DFT code", "energy_above_hull_meV_per_atom": 73, "magnetic_order": "ferromagnetic", "kind_of_order_is_decided_in_this_method": false}, "notes_on_the_results": {"notes": ["The remaining notes are on the crystal's structure and ground state.", "The magnetic order is undecided, since the lowest states are too close to rank with confidence.", "The gap depends on the order: in r²SCAN+U and on the same k-points, another state, with opposed spins and no net moment, has a gap that is 0.06 eV wider.", "The electrons with a U may settle in several states, and this is the lowest that a search found in this cell."]}, "run_times": {"this_property": ["Our DFT code, r²SCAN+U single point with density of states (15 atoms, 210 k-points, 1,440-point k-mesh for the density of states, spin-polarised): 5.3 min on 16 vCPUs (Intel Xeon)."]}}